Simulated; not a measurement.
{"formula": "CaAu3", "space_group": "Pmmn", "property": "electric field gradients and quadrupole couplings", "method": {"name": "r²SCAN", "program": "dft", "known_error": "These runs use's own PAW data, which differ from the ground state's."}, "notes": ["The gradients are for atoms at rest. Vzz is the tensor's principal value of largest size. A coupling is the size of eQVzz/h, for the isotope's tabulated quadrupole moment Q (Stone, IAEA, INDC(NDS)-0833, 2021). A site's number counts its element's sites in the structure's order.", "Spin–orbit coupling is left out, which can move the gradients at and beside Au. In our tests it moved some heavy elements' by next to nothing, and Bi's in Bi₂Se₃ by over half."], "caution": "Some of these results are doubtful; see the notes after them.", "structure": {"origin_choice": 2, "cell": {"a": 5.024, "b": 5.918, "c": 5.306}, "sites": [["Ca", "2a", 0.25, 0.25, 0.1588], ["Au", "2b", 0.25, 0.75, 0.1839], ["Au", "4e", 0.25, 0.5023, 0.6661]], "relaxed_in": "r²SCAN", "starting_structure": "a calculated one from the Alexandria database"}, "values": {"sites": {"Ca": {"Vzz_1e21_V_per_m2": 0.63, "asymmetry": 0.35, "isotope": "43Ca", "quadrupole_coupling_size_MHz": 0.618, "highest_NQR_line_MHz": 0.131}, "Au1": {"Vzz_1e21_V_per_m2": 19.9, "asymmetry": 0.29, "Vzz_axis": "along b (towards a neighbouring Ca)", "isotope": "197Au", "quadrupole_coupling_size_MHz": 263, "highest_NQR_line_MHz": 133}, "Au2": {"Vzz_1e21_V_per_m2": -8.49, "asymmetry": 0.1, "Vzz_axis": "along b (towards a neighbouring Au)", "isotope": "197Au", "quadrupole_coupling_size_MHz": 112, "highest_NQR_line_MHz": 56.2}}}, "ground_state": {"method": "r²SCAN", "program": "dft", "energy_above_hull_meV_per_atom": 32, "magnetic_order": "none"}, "notes_on_the_results": {"notes": ["By Löwdin's projections in the DFT code, Au1's d orbitals hold 9.74 electrons, and dxy + dx²−y² − (dxz + dyz)/2 − dz² is +0.02, with z along the axis of Vzz; Au2's d orbitals hold 9.73 electrons, and dxy + dx²−y² − (dxz + dyz)/2 − dz² is +0.01, with z along the axis of Vzz. These counts move charge from anions to cations, so they compare only between sites with like neighbours, and to about 0.03 electron. A positive imbalance makes Vzz more positive, but uneven p orbitals, which aren't counted, often outweigh it.", "The gradient at Au1 and Au2 is less sure than the known error says. Those of linear gold(I) were 11 to 38% too small, and those of square-planar gold(III) up to 1.9 mm/s off, most of all where the measured one is near zero.", "At Ca, a coarser mesh of k-points may change the gradient by up to a quarter, or by 0.04 × 10²¹ V/m² where it is small.", "The remaining notes are on the crystal's structure and ground state.", "Learned potentials relaxed some other structures of this formula and put them higher, and DFT didn't calculate them, so one may still be lower."]}, "run_times": {"this_property": ["r²SCAN single point with electric field gradients (8 atoms, 2,420 k-points): 2.5 min on 4 vCPUs (Intel Xeon).", "r²SCAN single point with electric field gradients on a coarser k-mesh as a check (8 atoms, 1,152 k-points): 1.7 min on 4 vCPUs (Intel Xeon).", "r²SCAN single point (8 atoms, 560 k-points): 22 s on 4 vCPUs (Intel Xeon).", "Together these used 18 vCPU-minutes."]}}